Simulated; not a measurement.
{"formula": "Mn2VSe6", "space_group": "C2/m", "property": "relaxed structure and formation energy", "method": {"name": "r²SCAN+rVV10", "program": "dft", "known_error": "On layered crystals in our tests, it missed measured formation enthalpies by 0.08 eV per atom and volumes by 1.9% on average. Its competing phases and elements may have used one too. Put on one zero, their energies agreed within 0.13 meV per atom in nine of ten, but about one magnetic run in fifty ended in another state."}, "notes": ["The hull is built from a list of measured and predicted phases of these elements, in the same method. Most of those were relaxed by a learned potential and then loosely by DFT, which in a few left the potential's cell as it was.", "In our tests the cohesive energies of 22 transition metals missed by 0.4 eV per atom on average, and a compound carries its elements' errors in proportion.", "The states at the Fermi level are averaged over about 0.1 eV.", "A label such as Se1 counts that element's sites, in the structure's order.", "The formation energy is relative to antiferromagnetic δ-Mn (lower in r²SCAN+rVV10 than its usual form), bcc V and trigonal Se.", "Our list of phases has no other structure of this formula, so none was compared.", "Without a U, r²SCAN+rVV10 can turn an insulating sulfide or selenide with moments into a metal, as r²SCAN did GaV₄S₈ in our tests, though most such metals had no gap in HSE06 either.", "r²SCAN+rVV10 can give a metal moments that are too large, or that the real one lacks, and can choose the wrong order."], "structure": {"cell": {"a": 15.68, "b": 3.463, "c": 7.365, "beta": 105.65}, "sites": [["Mn", "4i", 0.3333, 0, 0.6673], ["V", "2a", 0, 0, 0], ["Se", "4i", 0.167, 0, 0.094], ["Se", "4i", 0.1689, 0, 0.5731], ["Se", "4i", 0.4974, 0, 0.752]], "relaxed_in": "r²SCAN+rVV10", "before_relaxation": {"source": "a calculated one from the Alexandria database", "space_group": "C2/m", "cell": {"a": 16.416, "b": 3.437, "c": 7.87, "beta": 111.28}, "sites": [["Mn", "4i", 0.3336, 0, 0.6675], ["V", "2a", 0, 0, 0], ["Se", "4i", 0.1641, 0, 0.1045], ["Se", "4i", 0.172, 0, 0.5617], ["Se", "4i", 0.4952, 0, 0.7631]]}}, "values": {"formation_energy_eV_per_atom": -0.725, "energy_above_hull_meV_per_atom": 17, "cohesive_energy_eV_per_atom": 3.84, "band_gap_eV": 0.0, "states_at_fermi_level_per_eV_per_atom": 0.34, "unenhanced_sommerfeld_coefficient_mJ_per_K2_per_mol_of_atoms": 0.8, "density_g_per_cm3": 5.47, "volume_Å3_per_atom": 21.39, "magnetic_order": "ferromagnetic", "kind_of_order_is_decided_in_this_method": true, "net_moment_μB_per_formula_unit": 7.15, "dimensions_of_bonding": 2, "is_polar": false, "nearest_neighbours_Å": {"Mn–Se": 2.47, "V–Se": 2.51}, "neighbours": {"Mn": "6 Se (4 at 2.47 and 2 at 2.48 Å) [MnSe₆ octahedron]", "V": "6 Se (4 at 2.51 and 2 at 2.52 Å) [VSe₆ octahedron]", "Se1": "2 Mn at 2.47 Å and 1 V at 2.52 Å", "Se2": "3 Mn (2 at 2.47 and 1 at 2.48 Å)", "Se3": "1 Mn at 2.48 Å and 2 V at 2.51 Å"}, "shortest_distances_of_other_pairs_Å": {"Mn–Mn": 3.46, "V–V": 3.46, "Mn–V": 3.52}, "lowest_mixture_of_other_formulas": [{"formula": "MnSe2", "space_group": "P-3m1", "share_of_atoms": 0.667, "formation_energy_eV_per_atom": -0.685, "structure_is_by_analogy": true}, {"formula": "V5Se8", "space_group": "C2/m", "share_of_atoms": 0.249, "formation_energy_eV_per_atom": -0.987, "structure_is_from": "the Materials Project"}, {"formula": "V2Se9", "space_group": "C2/c", "share_of_atoms": 0.084, "formation_energy_eV_per_atom": -0.471, "structure_is_from": "the Materials Project"}], "energy_above_that_mixture_meV_per_atom": 17}, "notes_on_the_results": {"notes": ["DFT reaches this structure both by itself and after a learned potential has taken the relaxation's first steps. No distortion of lower symmetry was looked for, except any that an order of spins or orbitals brings, so the crystal may be unstable against one.", "Through its 6 Se, Mn shares edges with 4 Mn and 2 V. Through its 6 Se, V shares edges with 4 Mn and 2 V.", "The strongest bonds, judged by their lengths, form layers, and the shortest contact between those is Se–Se at 3.69 Å.", "The MnSe₂ in the mixture lies 50 meV per atom below a measured form, which is in space group Pa-3 (COD 1010097)."]}, "run_times": {"relaxation_and_ground_state": ["The learned potential PET-OMat, first guess at the structure, which DFT may not use (9 atoms): 10 s on 4 vCPUs (AMD EPYC).", "r²SCAN+rVV10 single point, 2 runs (9 atoms, spin-polarised): 12 s (40 k-points) and 15 s (60 k-points) on 4 vCPUs (AMD EPYC).", "r²SCAN+rVV10 single point, 24 runs (spin-polarised, light settings): from 10 s (9 atoms, 288 k-points) to 2.5 min (18 atoms, 144 k-points) on 16 vCPUs (AMD EPYC), summing to 10 min.", "r²SCAN+rVV10 relaxation, 12 runs (spin-polarised): from 11 s (9 atoms, 96 k-points, 2 steps) to 4.0 min (36 atoms, 160 k-points, 5 steps) on 16 vCPUs, summing to 12 min.", "r²SCAN+rVV10 single point with band energies (9 atoms, 640 k-points, bands at 386 k-points, spin-polarised): 49 s on 16 vCPUs (AMD EPYC).", "Together these used 6.2 vCPU-hours."]}}